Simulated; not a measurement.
{"formula": "ZrFe2", "space_group": "P6_3/mmc", "property": "plasma frequency and Fermi velocity", "method": {"name": "r²SCAN", "program": "The DFT code and BoltzTraP2 26.3.1", "known_error": "In our tests on 28 metals, its plasma frequencies missed the measured ones by 13% in the median and were mostly too high, most of all in the magnets Fe and FeSn, at 1.7 and 2.6 times the measured."}, "notes": ["BoltzTraP2 interpolated the bands from 11760 irreducible k-points. The sums over the Fermi surface are at 300 K, without spin–orbit coupling. The plasma frequency is Drude's, unscreened. All electrons are taken to have one mean free path λ, which isn't calculated. Correlations that make electrons heavier are left out.", "These are the figures of the magnetic order that is given, and can change much with that order.", "The remaining notes are on the crystal's structure and ground state.", "r²SCAN can give a metal moments that are too large, or that the real one lacks, and can choose the wrong order."], "structure": {"cell": {"a": 5.027, "c": 16.43}, "sites": [["Zr", "4e", 0, 0, 0.0946], ["Zr", "4f", "1/3", "2/3", 0.1563], ["Fe", "4f", "1/3", "2/3", 0.6237], ["Fe", "6g", 0.5, 0, 0], ["Fe", "6h", 0.8334, 0.6668, 0.25]], "relaxed_in": "r²SCAN", "starting_structure": "a calculated one from the Materials Project"}, "values": {"plasma_frequency_eV": 2.76, "rms_fermi_velocity_1e5_m_per_s": 2.7, "resistivity_times_mean_free_path_1e-16_ohm_m2": 18.6, "lowest_plasma_frequency_eV": 2.75, "highest_plasma_frequency_eV": 2.77, "resistivity_times_mean_free_path_along_best_axis_1e-16_ohm_m2": 17.1, "resistivity_times_mean_free_path_along_worst_axis_1e-16_ohm_m2": 19.5, "spin_polarisation_of_current_percent": 27}, "ground_state": {"method": "r²SCAN", "program": "dft", "energy_above_hull_meV_per_atom": 0, "magnetic_order": "ferrimagnetic"}, "notes_on_the_results": {"notes": ["The plasma frequency is 2.77 eV in the ab plane and 2.75 along c, with a root mean square of 2.76.", "The resistivity times λ is 19.5 × 10⁻¹⁶ Ω m² in the ab plane and 17.1 along c, with a harmonic mean of 18.6.", "The mean plasma frequency is 2.20 eV for the majority spin and 1.67 eV for the minority spin, which add in squares. In these sums the two spins have 0.33 and 0.27 states per eV and atom, with root-mean-square velocities of 2.88 and 2.46 × 10⁵ m/s. With one relaxation time, the current's spin polarisation is 27%, in favour of the majority spin."]}, "run_times": {"this_property": ["r²SCAN single point with band energies, 119 runs (24 atoms, 300 k-points, spin-polarised): from 37 s (bands at 24 k-points) to 2.5 min (bands at 206 k-points) on 16 vCPUs (AMD EPYC), summing to 3.4 h.", "BoltzTraP2, band interpolation and Boltzmann transport, 6 runs (24 atoms): from 4 s (26 bands, 24 irreducible k-points) to 83 s (29 bands, 2,187 irreducible k-points) on 4 vCPUs (AMD EPYC), summing to 2.2 min.", "BoltzTraP2, band interpolation and Boltzmann transport, 2 runs (24 atoms, 29 bands): 4.3 min (5,772 irreducible k-points) and 18 min (11,760 irreducible k-points) on 32 vCPUs (Intel Xeon).", "Together these used 66 vCPU-hours."]}}